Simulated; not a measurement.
{"formula": "Sc4SbN2S", "space_group": "P-6m2", "property": "Mössbauer parameters", "of": {"nucleus": "121Sb"}, "method": {"name": "r²SCAN", "program": "dft", "known_error": "In our tests its isomer shifts missed 16 measured ones by 0.5 mm/s on average, and its quadrupole couplings missed 83 measured ones of various elements, three of them Sb's, by 10% in the median."}, "notes": ["The parameters are for atoms at rest. Velocities are for the γ ray of 37.13 keV. The coupling is eQVzz, for the ground level's tabulated quadrupole moment Q of −543 mb (Stone, IAEA, INDC(NDS)-0833, 2021).", "The isomer shift is against InSb, from the density at the nucleus by a straight line that is fitted to the measured shifts of 16 sites. In our tests that line put InSb itself at +0.47 mm/s, and not at zero. How well it ranks similar crystals hasn't been tested.", "Spin–orbit coupling is left out, which can move the gradients at and beside Sb. In our tests it moved some heavy elements' by next to nothing, and Bi's in Bi₂Se₃ by over half."], "structure": {"cell": {"a": 3.354, "c": 12.82}, "sites": [["Sc", "2g", 0, 0, 0.3638], ["Sc", "2h", "1/3", "2/3", 0.1804], ["Sb", "1a", 0, 0, 0], ["N", "2i", "2/3", "1/3", 0.2709], ["S", "1d", "1/3", "2/3", 0.5]], "relaxed_in": "r²SCAN", "starting_structure": "a calculated one from the Open Quantum Materials Database"}, "values": {"sites": {"Sb": {"isomer_shift_mm_per_s": -0.27, "quadrupole_coupling_mm_per_s": 12.74, "Vzz_1e21_V_per_m2": -29.0, "asymmetry": 0, "Vzz_axis": "along c"}}}, "ground_state": {"method": "r²SCAN", "program": "dft", "energy_above_hull_meV_per_atom": 142, "magnetic_order": "none"}, "notes_on_the_results": {"notes": ["By Löwdin's projections, Sb's valence shell holds 1.65 s and 3.68 p electrons, of which the p orbital along the axis of Vzz holds 1.44 electrons, and the two across it 1.12 each on average. These counts move charge from anions to cations, so they compare only between sites with like neighbours, and to about 0.03 electron. In our tests such counts followed large changes of a gradient, but not always those of about 10%. In a few test crystals an s electron was worth about −19 mm/s of shift, and a p electron +1."]}, "run_times": {"this_property": ["r²SCAN single point with electric field gradients (8 atoms, 4,032 k-points): 23 s on 16 vCPUs (Intel Xeon).", "r²SCAN single point with electric field gradients (8 atoms, 1,805 k-points): 33 s on 4 vCPUs (Intel Xeon).", "r²SCAN single point (8 atoms, 900 k-points): 34 s on 4 vCPUs (Intel Xeon).", "Together these used 11 vCPU-minutes."]}}